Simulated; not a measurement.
{"formula": "KNaSO4", "space_group": "P-3m1", "property": "relaxed structure and formation energy", "method": {"name": "r²SCAN", "program": "dft", "known_error": "On oxides and halides in our tests, it missed measured formation enthalpies by 0.07 eV per atom and volumes by 1% on average. Its competing phases and elements may have used one too. Put on one zero, their energies agreed within 0.13 meV per atom in nine of ten, but about one magnetic run in fifty ended in another state."}, "notes": ["A learned potential took the relaxation's first steps, and DFT finished it. No distortion of lower symmetry was looked for, except any that an order of spins or orbitals brings, so the crystal may be unstable against one.", "The hull is built from a list of measured and predicted phases of these elements, in the same method. Most of those were relaxed by a learned potential and then loosely by DFT, which in a few left the potential's cell as it was.", "A label such as Na1 counts that element's sites, in the structure's order.", "The formation energy is relative to bcc K, bcc Na, orthorhombic S₈ and O₂ molecules.", "A real form can lie above another if it is made at high pressure or temperature. DFT can also misrank two forms, as r²SCAN puts rutile above anatase, and hcp Co above bcc.", "The gap in r²SCAN is typically 20 to 30% too narrow, by our tests."], "structure": {"cell": {"a": 5.584, "c": 7.15}, "sites": [["K", "2d", "1/3", "2/3", 0.1629], ["Na", "1a", 0, 0, 0], ["Na", "1b", 0, 0, 0.5], ["S", "2d", "1/3", "2/3", 0.7175], ["O", "2d", "1/3", "2/3", 0.5139], ["O", "6i", 0.1888, 0.8112, 0.7912]], "relaxed_in": "r²SCAN", "before_relaxation": {"source": "a calculated one from the Materials Project", "space_group": "P-3m1", "cell": {"a": 5.684, "c": 7.26}, "sites": [["K", "2d", "1/3", "2/3", 0.1643], ["Na", "1a", 0, 0, 0], ["Na", "1b", 0, 0, 0.5], ["S", "2d", "1/3", "2/3", 0.7155], ["O", "2d", "1/3", "2/3", 0.5138], ["O", "6i", 0.1901, 0.8099, 0.7886]]}}, "values": {"formation_energy_eV_per_atom": -1.977, "energy_above_hull_meV_per_atom": 34, "cohesive_energy_eV_per_atom": 4.3, "band_gap_eV": 6.12, "gap_is_direct": false, "least_direct_gap_eV": 6.21, "density_g_per_cm3": 2.72, "volume_Å3_per_atom": 13.79, "magnetic_order": "none", "dimensions_of_bonding": 3, "is_polar": false, "nearest_neighbours_Å": {"S–O": 1.46, "Na–O": 2.36, "K–O": 2.51}, "neighbours": {"K": "10 O (1 at 2.51, 6 at 2.82 and 3 at 3.00 Å)", "Na1": "6 O at 2.36 Å [NaO₆ octahedron, angles 84 to 96°]", "Na2": "12 O (6 at 2.77 and 6 at 3.23 Å)", "S": "4 O (1 at 1.46 and 3 at 1.49 Å)", "O1": "1 S at 1.46 Å, 1 K at 2.51 Å and 3 Na at 3.23 Å", "O2": "1 S at 1.49 Å, 2 Na at 2.36 and 2.77 Å and 3 K (2 at 2.82 and 1 at 3.00 Å)"}, "shortest_distances_of_other_pairs_Å": {"K–S": 3.18, "K–Na": 3.43, "Na–Na": 3.58, "Na–S": 3.58, "K–K": 3.98}, "lowest_mixture_of_other_formulas": [{"formula": "K3Na(SO4)2", "space_group": "P-3m1", "share_of_atoms": 0.667, "formation_energy_eV_per_atom": -2.032, "structure_is_from": "the Materials Project"}, {"formula": "Na2SO4", "space_group": "Fddd", "share_of_atoms": 0.333, "formation_energy_eV_per_atom": -1.969, "structure_is_from": "the Materials Project"}], "energy_above_that_mixture_meV_per_atom": 34}, "measured": ["Measured on KNaSO4 (P3m1): volume 13.96 Å³/atom (diffraction)."], "notes_on_the_results": {"notes": ["Through its 6 O, Na1 shares faces with 2 Na, and corners with 6 S. Through its 12 O, Na2 shares faces with 2 Na, and edges with 6 Na and 6 S. Through its 4 O, S shares edges with 3 Na, and corners with 3 Na. That count leaves out K.", "Another structure of this formula, one from the Materials Project in space group P3m1, lies 20 meV per atom below the crystal. That structure has a formation energy of −1.997 eV per atom and 13.8 Å³ per atom, and is listed with 14 atoms in its primitive cell. On its own mesh of k-points, that structure's gap is 6.0 eV in r²SCAN. The Materials Project or the COD lists a sample in that space group.", "The relaxed crystal is itself among the listed phases, one from the Materials Project, and the Materials Project or the COD lists a sample in its space group.", "No moments survive from a start with parallel spins.", "The band gap is indirect, from a point near k = (0, 0.32, 0.13) to Γ. The least direct gap lies at Γ. Here k is in the reciprocal axes of the conventional cell."]}, "run_times": {"relaxation_and_ground_state": ["r²SCAN single point, 2 runs (14 atoms): 10 s (243 k-points) and 11 s (4×4×4 k-mesh, spin-polarised) on 4 vCPUs (AMD EPYC).", "r²SCAN relaxation (14 atoms, 4×4×4 k-mesh, 7 steps): 14 s on 4 vCPUs (AMD EPYC).", "r²SCAN single point with band energies, 3 runs (14 atoms, 4×4×4 k-mesh): from 8 s (bands at 12 k-points) to 12 s (bands at 39 k-points) on 4 vCPUs (AMD EPYC), summing to 31 s.", "Together these used 4.4 vCPU-minutes."]}}